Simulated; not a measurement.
{"formula": "MgFe4P12O36", "space_group": "P1", "property": "a calculation that gave no result", "of": {"calculation": "a Mössbauer calculation", "settings": {"element": "Fe"}}, "method": {"name": "a Mössbauer calculation, for the crystal as relaxed in r²SCAN+U (U = 2.5 eV on Fe)", "program": "dft"}, "notes": ["The remaining notes are on the crystal's structure and ground state.", "r²SCAN+U can choose the wrong magnetic order, or give one to a crystal that really has none."], "caution": "The crystal's structure or ground state is in some doubt; see the notes after the results.", "structure": {"cell": {"a": 8.446, "b": 8.535, "c": 8.649, "alpha": 91.36, "beta": 90.59, "gamma": 90.59}, "sites": [["Mg", "1a", -0.0034, 0.0041, 0.0037], ["Fe", "1a", 0.2284, 0.021, 0.7304], ["Fe", "1a", 0.4774, 0.5108, 0.5371], ["Fe", "1a", 0.7063, 0.244, 0.0459], ["Fe", "1a", 0.9734, 0.7207, 0.2418], ["P", "1a", 0.0352, 0.3476, 0.193], ["P", "1a", 0.0529, 0.69, 0.8256], ["P", "1a", 0.1445, 0.0698, 0.338], ["P", "1a", 0.1662, 0.3896, 0.7099], ["P", "1a", 0.3137, 0.5485, 0.1956], ["P", "1a", 0.3769, 0.0565, 0.0848], ["P", "1a", 0.5341, 0.8838, 0.5816], ["P", "1a", 0.5489, 0.5671, 0.9372], ["P", "1a", 0.6474, 0.1734, 0.4441], ["P", "1a", 0.661, 0.8584, 0.077], ["P", "1a", 0.8134, 0.6909, 0.5746], ["P", "1a", 0.8772, 0.1975, 0.7093], ["O", "1a", 0.004, 0.7539, 0.982], ["O", "1a", 0.0383, 0.9663, 0.2372], ["O", "1a", 0.0736, 0.2427, 0.3386], ["O", "1a", 0.1247, 0.5188, 0.8426], ["O", "1a", 0.161, 0.7908, 0.7369], ["O", "1a", 0.1784, 0.0301, 0.499], ["O", "1a", 0.2068, 0.3995, 0.1395], ["O", "1a", 0.2083, 0.6799, 0.241], ["O", "1a", 0.2405, 0.0041, 0.9826], ["O", "1a", 0.2467, 0.256, 0.7826], ["O", "1a", 0.2448, 0.4674, 0.5773], ["O", "1a", 0.309, 0.0948, 0.2519], ["O", "1a", 0.3916, 0.5917, 0.0358], ["O", "1a", 0.4353, 0.4947, 0.3078], ["O", "1a", 0.4488, 0.7435, 0.5148], ["O", "1a", 0.4627, 0.971, 0.714], ["O", "1a", 0.4742, 0.1895, 0.0327], ["O", "1a", 0.4881, 0.9124, 0.1251], ["O", "1a", 0.5009, 0.5295, 0.7749], ["O", "1a", 0.5386, 0.2846, 0.5246], ["O", "1a", 0.5694, 0.0014, 0.4445], ["O", "1a", 0.6204, 0.742, 0.9362], ["O", "1a", 0.6614, 0.4694, 0.0246], ["O", "1a", 0.6982, 0.2016, 0.2833], ["O", "1a", 0.7089, 0.5567, 0.5241], ["O", "1a", 0.7087, 0.8354, 0.6324], ["O", "1a", 0.7373, 0.7754, 0.2065], ["O", "1a", 0.7533, 0.9947, 0.0145], ["O", "1a", 0.752, 0.2569, 0.8129], ["O", "1a", 0.8051, 0.1456, 0.5458], ["O", "1a", 0.8928, 0.6469, 0.7348], ["O", "1a", 0.9376, 0.7455, 0.4683], ["O", "1a", 0.9392, 0.4833, 0.2411], ["O", "1a", 0.9663, 0.2403, 0.0674], ["O", "1a", 0.9767, 0.0665, 0.7722], ["O", "1a", 0.9925, 0.3353, 0.6541]], "relaxed_in": "r²SCAN+U (U = 2.5 eV on Fe)", "starting_structure": "a calculated one from the Materials Project"}, "ground_state": {"method": "r²SCAN+U", "program": "dft", "energy_above_hull_meV_per_atom": 24, "magnetic_order": "ferrimagnetic", "kind_of_order_is_decided_in_this_method": false}, "notes_on_the_results": {"notes": ["The electrons settled in another state when they were calculated again.", "The remaining notes are on the crystal's structure and ground state.", "The magnetic order is undecided, since the lowest states are too close to rank with confidence.", "The ground state's Fermi level lies less than 0.1 eV above a gap of about 2.0 eV, with 2 electrons between them for every 53 atoms, and less than 0.1 eV below a gap of about 0.7 eV, with 1 hole between them for every 53 atoms. A functional without exact exchange, or a high symmetry, can spread out a carrier that the real crystal traps.", "The crystal comes out as a metal with its U, which suits insulators: a U favours moments, and an order of charges or orbitals that would open a gap can be missed."]}, "run_times": {"this_calculation": ["r²SCAN single point (53 atoms, 16 k-points, spin-polarised): 3.5 min on 16 vCPUs (AMD EPYC).", "r²SCAN single point (53 atoms, 144 k-points, spin-polarised): 76 min on 32 vCPUs (Intel Xeon).", "r²SCAN single point, with its SCF unconverged (53 atoms, 144 k-points, spin-polarised): 38 min on 16 vCPUs (AMD EPYC).", "r²SCAN single point with electric field gradients, with its SCF unconverged, 4 runs (53 atoms, 168 k-points, spin-polarised): 37 to 80 min each on 16 vCPUs (AMD EPYC), summing to 3.8 h.", "r²SCAN single point with electric field gradients, 2 runs (53 atoms, 168 k-points, spin-polarised): 66 to 88 min each on 32 vCPUs (Intel Xeon).", "r²SCAN single point with electric field gradients (53 atoms, 168 k-points, spin-polarised): 22 min on 16 vCPUs (AMD EPYC).", "Together these used 201 vCPU-hours."]}}